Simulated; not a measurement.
{"formula": "Sc3Co5B2", "space_group": "P4/mbm", "property": "orbital make-up of the electronic states", "method": {"name": "r²SCAN, with Löwdin's projections of the states", "program": "our DFT code", "known_error": "In our tests on 61 crystals, our DFT code and VASP agreed within 0.05 eV on a centre and 1 point on a share nine times in ten, but another choice of orbitals often changes a share by 10 to 60% of itself, and typically moves a centre by 0.1 eV, or by 0.3 for an early metal's d and 0.7 for a metal's p."}, "notes": ["Our DFT code projects the states on free atoms' orbitals, made orthogonal by Löwdin's method, and our own script averages over energy, so counts and shares are approximate.", "A shell's centre is the mean energy of the middle 80% of its filled states, over all its element's atoms, and its marks are the means around their 10% and 90% points. Its count includes its share of the bonds, so a formally empty shell has one too.", "Energies are from the Fermi level, and states are counted down to −12 eV, or −17 for Sc 3d and B 2p. A shell may have gaps between its marks, so its centre is a mean and needn't be a level. Weight in a distant band can pull a mark far out, and the centre too.", "Densities of states are of both spins, and are converged to about 5%, except beside narrow peaks and in dips. Those at the Fermi level are averaged over about 0.1 eV, so beside a steep edge they take in its tail.", "The rest of the states lies in shells that aren't named, such as most elements' outer s, or in no orbital, as between the atoms. Most metals' empty p shells aren't projected on, so their neighbours' counts and shares take in part of that weight.", "The d shell of Sc is wide enough to take in part of the neighbours' states, so its weight in the filled states and at the Fermi level can be too high.", "The remaining notes are on the crystal's structure and ground state.", "r²SCAN puts the magnetic metals Cr, Fe and Co too low in energy beside many of their compounds, so one that has been made can seem unstable, most of all where that element is among its competing phases.", "r²SCAN can give a metal moments that are too large, or that the real one lacks, and can choose the wrong order."], "values": {"filled_shells": {"Sc 3d": {"electrons_per_atom": 1.9, "centre_eV": -1.93, "lower_mark_eV": -4.5, "upper_mark_eV": -0.5}, "Co 3d": {"electrons_per_atom": 7.9, "centre_eV": -1.81, "lower_mark_eV": -3.7, "upper_mark_eV": -0.7}, "B 2p": {"electrons_per_atom": 2.8, "centre_eV": -3.89, "lower_mark_eV": -5.8, "upper_mark_eV": -1.1}}, "states_at_the_fermi_level_per_eV_per_atom": 0.32, "mean_states_per_eV_per_atom_in_ranges_from_the_fermi_level": {"−1.5 to 0 eV": 1.49, "−0.3 to 0 eV": 0.45, "0 to 0.3 eV": 0.21, "0 to 1.5 eV": 0.49}, "shares_at_the_fermi_level_percent": {"Co 3d": 46, "Sc 3d": 25, "B 2p": 9, "the rest": 20}, "states_at_the_fermi_level_per_eV_per_atom_of_its_element": {"Sc 3d": 0.26, "Co 3d": 0.29, "B 2p": 0.14}}, "structure": {"cell": {"a": 8.935, "c": 2.969}, "sites": [["Sc", "2a", 0, 0, 0], ["Sc", "4g", 0.1756, 0.6756, 0], ["Co", "2c", 0, 0.5, 0.5], ["Co", "8j", 0.07, 0.231, 0.5], ["B", "4g", 0.3812, 0.8812, 0]], "relaxed_in": "r²SCAN", "starting_structure": "a calculated one from the Alexandria database"}, "ground_state": {"method": "r²SCAN", "program": "our DFT code", "energy_above_hull_meV_per_atom": 31, "magnetic_order": "ferrimagnetic", "kind_of_order_is_decided_in_this_method": false}, "notes_on_the_results": {"notes": ["Within 1.5 eV of the Fermi level the density of states, per eV and atom and averaged over about 0.1 eV, is highest (2.47) at −1.20 eV. It stays above half of that from −2.23 to −0.63 eV, which reaches beyond those 1.5 eV. Within 1.5 eV of the Fermi level it is lowest (0.17) at +0.25 eV."]}, "run_times": {"this_property": ["Our DFT code, r²SCAN single point with density of states (20 atoms, 192 k-points, 1,408-point k-mesh for the density of states, spin-polarised): 2.5 min on 16 vCPUs (AMD EPYC)."]}}